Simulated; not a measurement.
{"material": "LuAlB4", "space_group": "Cmmm (65)", "method": "Plane-wave PAW DFT in our DFT code, on a perfect, fully ordered crystal, which may really be disordered, or stable only at another pressure or temperature. The main method, r²SCAN, relaxed it at 0 K within its space group, and searched its primitive cell for a lower electronic or magnetic state. Its Fermi surface is in r²SCAN, PBEsol, LAK (the meta-GGA of Lebeda, Aschebrock and Kümmel), HSE06 and r²SCAN with spin–orbit coupling, all from that structure and any moments, with no further search. Spin–orbit coupling is left out unless it's named. The interpolated bands were cut into sheets at a row of energies, for a thermal mean at 295 K, and Chambers's formula was summed over the electrons' semiclassical orbits on them, without magnetic breakdown. Except in any section on phonons, the scattering isn't calculated. Every state is assumed to have either the same mean free path λ or the same relaxation time, whose size then cancels from the weak-field Hall coefficient. In r²SCAN, PBEsol, LAK, HSE06 and r²SCAN with spin–orbit coupling the sheets are the program's coarser ones, since the run with the usual ones failed. The Hall tensors for assumed scattering in r²SCAN, PBEsol, LAK, HSE06 and r²SCAN with spin–orbit coupling, at 295 K, and any bands' parts of them, come instead from further runs, in which our own code summed the weak-field limit of Chambers's formula over the sheets' triangles, with no orbits. Those sheets were cut at the usual accuracy, though in PBEsol, LAK, HSE06 and r²SCAN with spin–orbit coupling without the program's optional refinement.", "definitions": "The Hall tensor R is that of E = (R B) × J, and is negative for electrons. Its mean is a third of its trace. The Hall density is 1/|eR|, from that mean, and counts the carriers only for a single round pocket. ρλ is the resistivity times an equal path, and its mean is that of the mean conductivity. The Hall mobility is the size of the mean R over the mean resistivity, so in an anisotropic metal it mixes directions. It's left out where the anisotropy is extreme, or puts it above the mobility for every choice of axes. The ballistic conductance is per area of the named plane. x lies along a, y in the plane of a and b, and z at right angles to both.", "tests": "Our tests, as shares of a Hall tensor's largest component (or of 0.5e-10 m³/C, if that is more), for assumed scattering: in the main method, finer meshes and sheets moved about 4,000 metals' tensors at 0 K by a median 0.3%, about one in 100 by over 10%, and the worst by 56%. Our own sum over the triangles stands in for the orbits where the usual sheets failed, where ρλ differs over tenfold between directions, or where the tensors at 0 and 295 K lie very far apart. In PBEsol, VASP with BoltzTraP2 repeated 131 cells of up to 8 atoms within a median 2.5% for equal paths and 5% for equal times, though a tenth were over about 20% off, and the worst 73%. The finer settings moved the mean transverse magnetoresistance at 100 T nm by a median 0.3% of itself and up to 20%, where it's over 0.001%. HSE06's k-mesh is twice as coarse as the others', and neither it nor the phonons' meshes were tested.", "lab_check": "Our Hall coefficients missed their lab check, which was fixed beforehand for equal paths. In 15 nonmagnetic compounds at room temperature, two of them silicides and none an aluminide, the main method's differed from the measured ones by a median 59%, with one sign wrong, and 5 of 14 elements' signs were wrong too. For equal times the compounds' differed by 57%, with no sign wrong. With the phonons' own scattering they differed by 39%, with no sign wrong, in the 14 that gave a value. Most of the measurements are of films or were read off figures, and three doubtful ones were left out. Other studies of three of our worst misses, which we looked for only afterwards, differ from those used by up to tenfold and lie nearer to ours, so these figures may overstate our errors up to twofold.", "doubts": ["Some of these results are doubtful; see the notes after them."], "with_the_phonons'_scattering": "Its phonons weren't calculated, so its stability is unchecked too.", "Hall_coefficient_at_295_K_for_assumed_scattering_1e-10_m3_C": {"r²SCAN": {"equal_mean_free_paths": {"field along a": -4.15, "field along b": 3.83, "field along c": -3.14, "mean": -1.15}, "equal_relaxation_times": {"field along a": -0.976, "field along b": 2.7, "field along c": -5.92, "mean": -1.4}}, "PBEsol": {"equal_mean_free_paths": {"field along a": -3.71, "field along b": 4.2, "field along c": -3.25, "mean": -0.924}, "equal_relaxation_times": {"field along a": -0.719, "field along b": 2.95, "field along c": -6.24, "mean": -1.33}}, "LAK": {"equal_mean_free_paths": {"field along a": -5.01, "field along b": 2.92, "field along c": -3.29, "mean": -1.79}, "equal_relaxation_times": {"field along a": -1.2, "field along b": 2.38, "field along c": -5.7, "mean": -1.5}}, "HSE06": {"equal_mean_free_paths": {"field along a": -5.69, "field along b": 3.38, "field along c": -3.48, "mean": -1.93}, "equal_relaxation_times": {"field along a": -1.28, "field along b": 2.74, "field along c": -6.25, "mean": -1.59}}, "r²SCAN with spin–orbit coupling": {"equal_mean_free_paths": {"field along a": -4.19, "field along b": 3.87, "field along c": -3.1, "mean": -1.14}, "equal_relaxation_times": {"field along a": -0.93, "field along b": 2.65, "field along c": -6.04, "mean": -1.44}}}, "its_mean_for_equal_paths": {"sign": "All 5 methods with a value have it negative, though they share that assumption.", "range_across_methods_1e-10_m3_C": 1.01, "as_percent_of_their_mean_size": 73.0}, "from_that_mean": {"r²SCAN": {"sign": "as of electrons", "Hall_density_1e22_per_cm3": 5.41, "Hall_density_per_atom": 0.529, "Hall_mobility_for_each_nm_of_path_cm2_V_s": 0.529}, "PBEsol": {"sign": "as of electrons", "Hall_density_1e22_per_cm3": 6.76, "Hall_density_per_atom": 0.66, "Hall_mobility_for_each_nm_of_path_cm2_V_s": 0.424}, "LAK": {"sign": "as of electrons", "Hall_density_1e22_per_cm3": 3.48, "Hall_density_per_atom": 0.34, "Hall_mobility_for_each_nm_of_path_cm2_V_s": 0.828}, "HSE06": {"sign": "as of electrons", "Hall_density_1e22_per_cm3": 3.23, "Hall_density_per_atom": 0.316, "Hall_mobility_for_each_nm_of_path_cm2_V_s": 0.871}, "r²SCAN with spin–orbit coupling": {"sign": "as of electrons", "Hall_density_1e22_per_cm3": 5.47, "Hall_density_per_atom": 0.534, "Hall_mobility_for_each_nm_of_path_cm2_V_s": 0.521}}, "by_band_in_r²SCAN_for_equal_paths": {"about": "The bands near the Fermi level, upwards in energy, but for those with next to no part. Two that a screw axis sticks together on a face of the zone count as one.", "bands": [{"percent_of_the_conductivity": 0.0, "part_of_the_mean_Hall_coefficient_1e-10_m3_C": 0.014}, {"percent_of_the_conductivity": 67.3, "part_of_the_mean_Hall_coefficient_1e-10_m3_C": 8.35}, {"percent_of_the_conductivity": 32.7, "part_of_the_mean_Hall_coefficient_1e-10_m3_C": -9.52}]}, "magnetoresistance": {"about": "The rise of the resistivity in a field, in % and to no finer than 0.001, for equal paths. It depends only on the field times the path. A mean is over fields and currents along x, y and z. These values have no lab check.", "transverse_mean": {"r²SCAN": {"100 T nm": 3.5, "1000 T nm": 61.0}, "PBEsol": {"100 T nm": 3.6, "1000 T nm": 62.0}, "LAK": {"100 T nm": 3.5, "1000 T nm": 63.0}, "HSE06": {"100 T nm": 3.7, "1000 T nm": 65.0}, "r²SCAN with spin–orbit coupling": {"100 T nm": 3.4, "1000 T nm": 61.0}}, "longitudinal_mean": {"r²SCAN": {"100 T nm": 1.9, "1000 T nm": 25.0}, "PBEsol": {"100 T nm": 2.0, "1000 T nm": 26.0}, "LAK": {"100 T nm": 1.9, "1000 T nm": 25.0}, "HSE06": {"100 T nm": 2.0, "1000 T nm": 25.0}, "r²SCAN with spin–orbit coupling": {"100 T nm": 1.8, "1000 T nm": 24.0}}, "in_r²SCAN_at_100_T_nm": {"field along x": {"current along x": 1.7, "current along y": 5.5, "current along z": 3.9}, "field along y": {"current along x": 3.6, "current along y": 3.1, "current along z": 4.4}, "field along z": {"current along x": 1.3, "current along y": 2.4, "current along z": 0.92}}}, "Fermi_surface": {"r²SCAN": {"rho_lambda_1e-16_ohm_m2": {"along a": 30.3, "along b": 41.7, "along c": 12.4, "mean": 21.8}, "mean_speed_1e5_m_s": 8.56, "ballistic_conductance_1e15_S_m2": {"(001)": 0.494, "(100)": 0.268, "(010)": 0.222, "(110)": 0.267, "(101)": 0.461, "(011)": 0.47, "(111)": 0.442}}, "PBEsol": {"rho_lambda_1e-16_ohm_m2": {"along a": 30.3, "along b": 41.8, "along c": 12.4, "mean": 21.8}, "mean_speed_1e5_m_s": 7.98, "ballistic_conductance_1e15_S_m2": {"(001)": 0.495, "(100)": 0.267, "(010)": 0.222, "(110)": 0.267, "(101)": 0.462, "(011)": 0.47, "(111)": 0.443}}, "LAK": {"rho_lambda_1e-16_ohm_m2": {"along a": 30.5, "along b": 41.6, "along c": 12.3, "mean": 21.7}, "mean_speed_1e5_m_s": 8.81, "ballistic_conductance_1e15_S_m2": {"(001)": 0.498, "(100)": 0.268, "(010)": 0.222, "(110)": 0.267, "(101)": 0.464, "(011)": 0.473, "(111)": 0.445}}, "HSE06": {"rho_lambda_1e-16_ohm_m2": {"along a": 31.0, "along b": 42.1, "along c": 12.6, "mean": 22.2}, "mean_speed_1e5_m_s": 9.42, "ballistic_conductance_1e15_S_m2": {"(001)": 0.485, "(100)": 0.263, "(010)": 0.218, "(110)": 0.262, "(101)": 0.453, "(011)": 0.462, "(111)": 0.435}}, "r²SCAN with spin–orbit coupling": {"rho_lambda_1e-16_ohm_m2": {"along a": 30.5, "along b": 42.0, "along c": 12.4, "mean": 21.9}, "mean_speed_1e5_m_s": 8.51, "ballistic_conductance_1e15_S_m2": {"(001)": 0.492, "(100)": 0.266, "(010)": 0.221, "(110)": 0.265, "(101)": 0.459, "(011)": 0.468, "(111)": 0.44}}}, "at_0_K": {"Hall_coefficient_1e-10_m3_C": {"r²SCAN": {"equal_mean_free_paths": {"field along a": -5.53, "field along b": 4.19, "field along c": -3.01, "mean": -1.45}, "equal_relaxation_times": {"field along a": -1.27, "field along b": 3.07, "field along c": -5.82, "mean": -1.34}}}, "largest_change_of_a_component_with_finer_meshes_and_sheets_in_r²SCAN": {"equal_mean_free_paths": {"1e-10_m3_C": 0.031, "percent_of_the_largest_component": 0.6}, "equal_relaxation_times": {"1e-10_m3_C": 0.012, "percent_of_the_largest_component": 0.2}}}, "copper_calculated_likewise": {"Hall_coefficient_at_295_K_1e-10_m3_C": {"with_the_phonons'_scattering": {"r²SCAN": -0.399, "PBEsol": -0.389, "RPBE": -0.477}, "equal_mean_free_paths": {"r²SCAN": -0.357, "PBEsol": -0.358, "LAK": -0.35, "HSE06": -0.375}, "equal_relaxation_times": {"r²SCAN": -0.452, "PBEsol": -0.453, "LAK": -0.444, "HSE06": -0.472}}, "transverse_magnetoresistance_at_100_T_nm_percent": {"r²SCAN": 0.027, "PBEsol": 0.027, "LAK": 0.027, "HSE06": 0.028}}, "structure_in_r²SCAN": {"conventional_cell": {"lengths_A": [7.2642, 9.2491, 3.4881], "angles_deg": [90.0, 90.0, 90.0]}, "primitive_vectors_A": [[3.6321, -4.6245, 0.0], [3.6321, 4.6245, 0.0], [0.0, 0.0, 3.4881]], "fractional_sites": [["Lu", 0.8003, 0.1997, 0.0], ["Lu", 0.1997, 0.8003, 0.0], ["Al", 0.3198, 0.3198, 0.0], ["Al", 0.6802, 0.6802, 0.0], ["B", 0.1208, 0.1208, 0.5], ["B", 0.8792, 0.8792, 0.5], ["B", 0.593, 0.407, 0.5], ["B", 0.407, 0.593, 0.5], ["B", 0.8829, 0.5629, 0.5], ["B", 0.1171, 0.4371, 0.5], ["B", 0.4371, 0.1171, 0.5], ["B", 0.5629, 0.8829, 0.5]]}, "notes_on_the_results": {"doubts": ["In r²SCAN its bands' parts of the mean Hall coefficient for equal paths nearly cancel, so unequal scattering could change even its sign.", "In r²SCAN its ρλ differs 3.4-fold between directions, so a polycrystal's Hall coefficient can lie far from this mean."]}, "run_times": ["r²SCAN relaxation of the crystal, with a search for lower electronic states, in our DFT code (12 atoms): 139 s on 32 vCPUs (AMD EPYC 9755).", "r²SCAN Fermi sheets at 295 K, with their orbits in a magnetic field, in our DFT code, in which at least one calculation stopped for want of memory: 84 s on 16 vCPUs (Intel Xeon).", "r²SCAN Fermi sheets at 295 K, with their orbits in a magnetic field, in our DFT code (12 atoms): 66 s on 16 vCPUs (Intel Xeon).", "r²SCAN Fermi sheets at 0 K, with their orbits in a magnetic field, in our DFT code, 2 runs (12 atoms): 37 to 76 s each on 16 vCPUs (AMD EPYC 9755, Intel Xeon).", "PBEsol Fermi sheets at 295 K, with their orbits in a magnetic field, in our DFT code, in which at least one calculation stopped for want of memory: 175 s on 16 vCPUs (Intel Xeon).", "PBEsol Fermi sheets at 295 K, with their orbits in a magnetic field, in our DFT code (12 atoms): 42 s on 16 vCPUs (Intel Xeon).", "LAK Fermi sheets at 295 K, with their orbits in a magnetic field, in our DFT code, in which at least one calculation stopped for want of memory: 61 s on 16 vCPUs (AMD EPYC).", "LAK Fermi sheets at 295 K, with their orbits in a magnetic field, in our DFT code (12 atoms): 89 s on 16 vCPUs (Intel Xeon).", "HSE06 Fermi sheets at 295 K, with their orbits in a magnetic field, in our DFT code, in which at least one calculation stopped for want of memory: 98 s on 16 vCPUs (Intel Xeon).", "HSE06 Fermi sheets at 295 K, with their orbits in a magnetic field, in our DFT code (12 atoms): 57 s on 16 vCPUs (Intel Xeon).", "r²SCAN with spin–orbit coupling Fermi sheets at 295 K, with their orbits in a magnetic field, in our DFT code, in which at least one calculation stopped for want of memory: 509 s on 16 vCPUs (Intel Xeon).", "r²SCAN with spin–orbit coupling Fermi sheets at 295 K, with their orbits in a magnetic field, in our DFT code (12 atoms): 207 s on 16 vCPUs (Intel Xeon).", "r²SCAN Fermi sheets at 295 K, for the sum over their triangles, in our DFT code (12 atoms): 151 s on 16 vCPUs (AMD EPYC).", "PBEsol Fermi sheets at 295 K, for the sum over their triangles, in our DFT code (12 atoms): 58 s on 16 vCPUs (AMD EPYC).", "LAK Fermi sheets at 295 K, for the sum over their triangles, in our DFT code (12 atoms): 39 s on 16 vCPUs (AMD EPYC).", "HSE06 Fermi sheets at 295 K, for the sum over their triangles, in our DFT code (12 atoms): 102 s on 16 vCPUs (AMD EPYC).", "r²SCAN with spin–orbit coupling Fermi sheets at 295 K, for the sum over their triangles, in our DFT code (12 atoms): 67 s on 16 vCPUs (AMD EPYC)."]}